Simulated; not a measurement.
{"formula": "Ga3VO7", "space_group": "R3m", "property": "point defect", "of": {"defect": "O vacancy", "site": ["O", "9b", 0.2031, 0.7969, 0.774]}, "method": {"name": "DD-RSH-CAM supercell at one k-point, with the atoms held where r²SCAN left them after a search in PBEsol, and corrected for its size", "program": "Our DFT code for the hybrid's energies, with VASP 6.6.1 for the search and the defect's orbitals, our DFT code for the band gap and the permittivities, and pydefect 0.10.1 for the correction", "known_error": "Seven anion vacancies' levels were 0.2 eV from measured ones on average. Those checks against measurement, and any on this hybrid's levels in the notes, took its energies from VASP, and weren't repeated with our DFT code's, which are used here."}, "notes": ["The remaining notes are on the crystal's structure and ground state.", "In our tests on thirteen oxides of pentavalent V, the gap in r²SCAN was from 13% narrower than the measured one to 30% wider, and more often wider."], "caution": "Some of these results are doubtful; see the notes after them.", "structure": {"cell": {"a": 8.074, "c": 6.941}, "sites": [["Ga", "9b", 0.1253, 0.8747, 0], ["V", "3a", 0, 0, 0.594], ["O", "3a", 0, 0, 0.8521], ["O", "9b", 0.2031, 0.7969, 0.774], ["O", "9b", 0.2201, 0.7799, 0.1869]], "relaxed_in": "r²SCAN", "starting_structure": "a calculated one, made by putting other elements into a structure from the Materials Project or the Crystallography Open Database and relaxing it with the learned potential PET-OMat"}, "values": {"host_band_gap_eV": 6.74, "stable_charges": [2, 1, 0], "further_charges_may_be_stable": true, "transition_levels": [{"charges": "+2/+1", "above_valence_band_eV": 3.4, "below_conduction_band_eV": 3.34}, {"charges": "+1/0", "above_valence_band_eV": null, "below_conduction_band_eV": null}]}, "ground_state": {"method": "r²SCAN", "program": "our DFT code", "energy_above_hull_meV_per_atom": 22, "magnetic_order": "none"}, "notes_on_the_results": {"notes": ["The perfect crystal gains by a distortion that a defect or a carrier set off in another calculation, so it is probably unstable at 0 K, and these numbers are for the undistorted form.", "Charges from +2 to 0 were calculated, in a supercell of 66 atoms whose images lie 9.6 Å apart. There, at one mean-value k-point, away from Γ, VASP relaxed nine defect structures with PBEsol, and then, with r²SCAN, the best at each charge that the defect held. A relaxation stops, often at its first step in the second functional, once it is predicted to gain under 4 meV more in the first or 8 meV in the second, and that gain is counted. One that runs out of steps may have up to 50 meV left. The size correction (after Kumagai and Oba) uses a static permittivity of 8.5 to 10.7 by axis. Of the two sites on which it settled, it is on the one that is lowest at a charge of +2, by 3.20 eV in PBEsol. Its other charges were started only there, and on another site its levels may differ.", "VASP then ran DD-RSH-CAM on four of the defect's structures and on the perfect cell, with the atoms held. Those are the states that were stable in r²SCAN or might become so, and the hybrid hasn't tested any other charge. The valence-band top is the perfect cell's highest level, moved by r²SCAN's step from its k-point to the true top, and the gap of 6.7 eV is DD-RSH-CAM's by our DFT code. DD-RSH-CAM's share of exact exchange falls from 100% at short range to 26% at long range, which is the inverse of the crystal's electronic permittivity, and is half way between at 0.3 Å. Where a band edge is made of d levels whose shell isn't full, DD-RSH-CAM's gap can be far too wide: by 1 to 3 eV in the monoxides from MnO to NiO (Liu et al., 2020, J. Phys.: Condens. Matter 32, 015502). In our tests it is 0.7 eV too wide in TiO₂, whose shell is empty, and in LiCoO₂, whose cobalt has no moment, it is 6.5 eV where HSE06 gives 4.2. Our DFT code then ran each of VASP's DD-RSH-CAM supercells again, with its own PAW files, starting from VASP's spins, and sought no other spin. The hybrid's energies and forces, the potentials for its size corrections and the perfect cell's levels are all our DFT code's. VASP's runs give only the shapes and heights of the defect's orbitals, which decide whether a state counts, and the atoms' shares of the spin.", "As the Fermi level rises through the gap, the defect's charge goes from +2 to +1, then 0. (+2/+1) lies 3.40 eV above the valence-band top and 3.34 eV below the conduction-band bottom. (+1/0) isn't settled: at a charge of 0, a further electron may well be held like the one before it, but this method can't show by how much. It isn't known whether the defect can turn negative.", "Counting from the valence-band top, the study from r²SCAN's energies, in HSE06's gap of 5.0 eV, has (+2/+1) at 3.36 eV; (+1/0) at 4.15 eV. That puts (+2/+1) 1.64 eV and (+1/0) 0.85 eV below HSE06's conduction-band bottom.", "At a charge of +2, its 3 nearest Ga (at first 1.91 to 1.94 Å away) move by 0.4 to 0.6 Å outwards. At a charge of +1, with one unpaired electron and 90% of the atoms' spin on one V, its 3 nearest Ga (at first 1.91 to 1.94 Å away) move by 0.2 to 0.8 Å outwards.", "At a charge of +1, DD-RSH-CAM leaves a force of 1.6 eV/Å, net of any in the perfect cell, on an atom, so that state might gain up to some tenths of an eV by relaxing.", "It didn't settle on every site, so a lower one may have been missed.", "These further numbers aren't settled. By DD-RSH-CAM's own states, at +2, +1 and 0, (+1/0) lies 0.01 eV inside the conduction band."]}, "run_times": {"this_property": ["Our DFT code, r²SCAN DFPT permittivity and Born charges with their ground state (11 atoms, 100 k-points, further k-points of its own for the field's response): 8 s on 16 vCPUs (AMD EPYC).", "Our DFT code, RPA@r²SCAN dielectric matrix at one q-point with its ground state (11 atoms, 4 k-points, 1,172 empty bands, 150 eV screening cutoff): 19 s on 16 vCPUs (AMD EPYC).", "Our DFT code, DD-RSH-CAM single point (11 atoms, 54 k-points): 21 s on 16 vCPUs (AMD EPYC).", "Our DFT code, DD-RSH-CAM's screened stand-in single point with band energies (11 atoms, 54 k-points, bands at 3 k-points): 31 s on 16 vCPUs (AMD EPYC).", "Our DFT code, r²SCAN single point (11 atoms, 100 k-points): 4 s on 4 vCPUs (Intel Xeon 6975P-C).", "Our DFT code, HSE06 single point with band energies (11 atoms, 54 k-points, bands at 3 k-points): 33 s on 16 vCPUs (AMD EPYC).", "Our DFT code, r²SCAN single point with band energies (11 atoms, 175 k-points, bands at 4 k-points): 9 s on 4 vCPUs (AMD EPYC).", "Our DFT code, r²SCAN DFPT Γ-point phonons, permittivity and Born charges with their ground state (11 atoms, 100 k-points, further k-points of its own for the field's response): 16 s on 16 vCPUs (AMD EPYC).", "pydefect, finite-size charge corrections, 17 runs: 2 to 4 s each on 4 vCPUs, summing to 43 s.", "Our DFT code, DD-RSH-CAM single point of a supercell, 5 runs (1 k-point): from 4.6 min (65 atoms) to 17 min (65 atoms, spin-polarised) on 4 vCPUs (Intel Xeon), summing to 42 min.", "Its runs, timed or not, include those on the perfect crystal, and the semilocal search for the defect's structures."]}}